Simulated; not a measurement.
{"formula": "Fe14CoNi", "space_group": "Cmmm", "property": "magnetic ground state among collinear orders", "method": {"name": "r²SCAN", "program": "dft", "known_error": "On metals of V to Ni other than oxides and halides in our tests, it told rightly whether a magnet has a net moment or is an antiferromagnet in 82 of 96, made strong magnets' net moments 14% too large on average, and gave moments to 13 of 22 that have no magnetic order. Its competing phases and elements may have used any of our builds. Put on one zero, their energies agreed within 0.13 meV per atom in nine of ten, but about one magnetic run in fifty ended in another state."}, "notes": ["The moments are spins alone, and a site's is that within a sphere whose radius is about 0.4 of its atom's shortest bond.", "A label such as Fe1 counts that element's sites, in the structure's order.", "Moments that are too large can reverse the polarisation's sign, as they do in iron.", "r²SCAN puts the magnetic metals Cr, Fe and Co too low in energy beside many of their compounds, so one that has been made can seem unstable, most of all where that element is among its competing phases.", "In our tests r²SCAN made most magnetic metals' net moments too large, a few by over half. A weak moment can be several times too large, and even a large one may not be real."], "caution": "Some of these results are doubtful; see the notes after them.", "structure": {"cell": {"a": 5.691, "b": 8.082, "c": 8.07}, "sites": [["Fe", "2a", 0, 0, 0], ["Fe", "2b", 0.5, 0, 0], ["Fe", "4e", 0.25, 0.25, 0], ["Fe", "4f", 0.25, 0.25, 0.5], ["Fe", "8n", 0, 0.2489, 0.2498], ["Fe", "8o", 0.2528, 0, 0.2517], ["Co", "2c", 0.5, 0, 0.5], ["Ni", "2d", 0, 0, 0.5]], "relaxed_in": "r²SCAN", "starting_structure": "a calculated one from the Alexandria database"}, "values": {"magnetic_order": "ferromagnetic", "kind_of_order_is_decided_in_this_method": true, "net_moment_μB_per_formula_unit": 39.96, "magnetisation_T": 2.51, "site_moments_μB": {"Fe1": 2.79, "Fe2": 2.75, "Fe3": 2.76, "Fe4": 2.94, "Fe5": 2.71, "Fe6": 2.86, "Co": 1.92, "Ni": 1.06}, "spin_polarisation_at_fermi_level_percent": -51, "list_of_orders": [{"order": "parallel spins", "energy_meV_per_magnetic_atom": 0}, {"order": "spins opposed in none of the Co–Fe6 pairs at 2.45 Å, none of the Fe3–Fe5 pairs at 2.47 Å, none of the Fe1–Fe3 pairs at 2.47 Å, all of the Fe2–Fe3 pairs at 2.47 Å and none of the Co–Fe4 pairs at 2.47 Å", "energy_meV_per_magnetic_atom": 96}, {"order": "spins opposed in none of the Co–Fe6 pairs at 2.45 Å, none of the Fe3–Fe5 pairs at 2.47 Å, none of the Fe1–Fe3 pairs at 2.47 Å, none of the Fe2–Fe3 pairs at 2.47 Å and all of the Co–Fe4 pairs at 2.47 Å (0.4 μB on Ni)", "energy_meV_per_magnetic_atom": 168}, {"order": "spins opposed in all of the Co–Fe6 pairs at 2.45 Å, none of the Fe3–Fe5 pairs at 2.47 Å, none of the Fe1–Fe3 pairs at 2.47 Å, none of the Fe2–Fe3 pairs at 2.47 Å and none of the Co–Fe4 pairs at 2.47 Å (1.4 μB on Co and 0.1 μB on Ni)", "energy_meV_per_magnetic_atom": 179}]}, "ground_state": {"method": "r²SCAN", "program": "dft", "energy_above_hull_meV_per_atom": 5}, "notes_on_the_results": {"notes": ["By their coarse meshes of k-points, the list's energies can be several meV off.", "The polarisation is averaged over about 0.1 eV, and is negative since it favours the minority spin.", "This is the lowest state found from 44 collinear starts. The list's distances and energies, per Fe or Co or Ni atom, are from rougher runs with fewer k-points, on the structure relaxed from parallel spins. The list leaves out further states, from +180 up."]}}